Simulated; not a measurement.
{"formula": "VCoRuSi", "space_group": "F-43m", "property": "relaxed structure and formation energy", "method": {"name": "r²SCAN", "program": "dft", "known_error": "On magnetic metals in our tests, it missed measured formation enthalpies by 0.08 eV per atom and volumes by 2% on average."}, "notes": ["A learned potential took the relaxation's first steps, and DFT finished it. No distortion of lower symmetry was looked for, except any that an order of spins or orbitals brings, so the crystal may be unstable against one.", "The hull is built from a list of measured and predicted phases of these elements, in the same method. Most of those were relaxed by a learned potential and then loosely by DFT, which in a few left the potential's cell as it was.", "In our tests the cohesive energies of 22 transition metals missed by 0.4 eV per atom on average, and a compound carries its elements' errors in proportion.", "The states at the Fermi level are averaged over about 0.1 eV.", "Our list of phases has no other structure of this formula, so none was compared.", "r²SCAN puts the magnetic metals Cr, Fe and Co too low in energy beside many of their compounds, so one that has been made can seem unstable, most of all where that element is among its competing phases. In our tests, the formation energies of CoSb, Co₂P, Zr₂Co, HfCo₂, FeGe, FeSi and Cr₃Si lay about 0.1 to 0.2 eV per atom above measured ones, but those of Pt's alloys with Cr or Fe (CrPt₃, FePt, FePt₃ and Fe₃Pt) lay about as far below.", "r²SCAN can give a metal moments that are too large, or that the real one lacks, and can choose the wrong order."], "values": {"formation_energy_eV_per_atom": -0.536, "energy_above_hull_meV_per_atom": 18, "cohesive_energy_eV_per_atom": 5.63, "band_gap_eV": 0.0, "states_at_fermi_level_per_eV_per_atom": 0.31, "unenhanced_sommerfeld_coefficient_mJ_per_K2_per_mol_of_atoms": 0.74, "density_g_per_cm3": 8.14, "volume_Å3_per_atom": 12.18, "magnetic_order": "ferromagnetic", "kind_of_order_is_decided_in_this_method": true, "net_moment_μB_per_formula_unit": 2.0, "dimensions_of_bonding": 3, "is_polar": false, "nearest_neighbours_Å": {"Co–Si": 2.51, "V–Co": 2.51, "V–Ru": 2.51}, "neighbours": {"V": "4 Co at 2.51 Å, 4 Ru at 2.51 Å and 6 Si at 2.90 Å", "Co": "4 V at 2.51 Å, 4 Si at 2.51 Å and 6 Ru at 2.90 Å", "Ru": "4 V at 2.51 Å, 4 Si at 2.51 Å and 6 Co at 2.90 Å", "Si": "4 Co at 2.51 Å, 4 Ru at 2.51 Å and 6 V at 2.90 Å"}, "lowest_mixture_of_other_formulas": [{"formula": "Co2VSi", "space_group": "Fm-3m", "share_of_atoms": 0.5, "formation_energy_eV_per_atom": -0.465, "structure_is_from": "the Materials Project"}, {"formula": "Ru2VSi", "space_group": "Fm-3m", "share_of_atoms": 0.5, "formation_energy_eV_per_atom": -0.643, "structure_is_from": "the Materials Project"}], "energy_above_that_mixture_meV_per_atom": 18}, "structure": {"cell": {"a": 5.798}, "sites": [["V", "4a", 0, 0, 0], ["Co", "4c", 0.25, 0.25, 0.25], ["Ru", "4d", 0.75, 0.75, 0.75], ["Si", "4b", 0.5, 0.5, 0.5]], "relaxed_in": "r²SCAN", "before_relaxation": {"source": "a calculated one from the Open Quantum Materials Database", "space_group": "F-43m", "cell": {"a": 5.815}, "sites": [["V", "4a", 0, 0, 0], ["Co", "4c", 0.25, 0.25, 0.25], ["Ru", "4d", 0.75, 0.75, 0.75], ["Si", "4b", 0.5, 0.5, 0.5]]}}, "notes_on_the_results": {"notes": ["The formation energy is relative to bcc V, ferromagnetic fcc Co (lower in r²SCAN than its usual form), hcp Ru and diamond Si."]}, "run_times": {"relaxation_and_ground_state": ["The learned potential PET-OMat, first guess at the structure, which DFT may not use (4 atoms): 7 s on 4 vCPUs (AMD EPYC).", "r²SCAN single point, 8 runs: from 6 s (4 atoms, 6×6×6 k-mesh, spin-polarised) to 3.1 min (16 atoms, 256 k-points, spin-polarised, light settings) on 4 vCPUs, summing to 6.0 min.", "r²SCAN single point, 2 runs (16 atoms, spin-polarised): 53 s (256 k-points, light settings) and 81 s (432 k-points) on 16 vCPUs.", "r²SCAN relaxation (4 atoms, 9×9×9 k-mesh, spin-polarised, 3 steps): 36 s on 4 vCPUs (Intel Xeon).", "r²SCAN relaxation, 2 runs (spin-polarised): 38 s (4 atoms, 16×16×16 k-mesh, 3 steps) and 2.4 min (16 atoms, 256 k-points, 4 steps) on 16 vCPUs (Intel Xeon).", "r²SCAN single point with band energies, 2 runs (4 atoms, 16×16×16 k-mesh, spin-polarised): 56 s (bands at 5 k-points) and 64 s (bands at 145 k-points) on 4 vCPUs (Intel Xeon).", "Together these used 2.0 vCPU-hours."]}}